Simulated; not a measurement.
{"formula": "MgGeAs2", "space_group": "I-42d", "property": "barrier to an ion's migration", "of": {"ion": "Mg", "charge": 2, "mechanism": "vacancy", "path": "the easiest"}, "method": {"name": "r²SCAN in a supercell, on paths from nudged elastic bands in the learned potential PET-MAD", "program": "The DFT code, with UPET 0.3.1 and ASE 3.30 for the paths", "known_error": "For doubly charged ions in crystals without moments we have compared only four barriers with measurements, which plain r²SCAN missed by 0.1 to 0.3 eV, three of them too low."}, "notes": ["The barrier is the least energy, above the lowest form of one isolated vacancy, at which the hops that were found join into an endless path. The energy to make the vacancy, its binding to other defects, and zero-point motion are left out.", "The supercell has 64 atoms and repeats every 11.9 Å, with the crystal's lattice held. The vacancy is made by removing Mg²⁺, against a uniform background charge, so no polaron goes with it.", "The potential's own figures and the size corrections come from structures that the learned potential PET-MAD relaxed and DFT didn't. The potential was trained on r²SCAN, and has no notion of charge.", "Each energy has its own size correction, for the strain between the defect and its periodic copies, which the potential finds in a cell of 320 atoms. By a sum over point charges, the charge's interaction with its copies makes the barrier too high by about 0.5 eV divided by the static permittivity, which wasn't calculated.", "The search follows a limited number of forms and hops, and can miss a lower path.", "Fixed settings of the search for hops, unless a run says otherwise: BFGS relaxes the defect's forms to 0.015 eV/Å or for 150 steps, whichever comes first. Each hop is first relaxed halfway along, in up to 5 of the roomiest ways past the atoms in between. Only hops that may bear on a barrier, and a few more, get a band, by one of those ways. Another way gets one only if its middle lies below that band's top, so a lower way can be missed. A band starts with 5 to 9 images between its ends, and has springs of 1 eV/Å² and the improved tangent. FIRE moves it to 0.3 eV/Å or for 25 steps, and then, with its top image climbing and looser limits for the others, to 0.04 eV/Å or for 80 steps. A band that passes a resting place is split there. A top image that hasn't settled is then moved on its own, by BFGS. A hop is given up if its ends relax to other places, if over 0.12 eV/Å is left on its top image, or if an atom jumps over 2.2 Å between images. In a larger cell BFGS relaxes each form and saddle to 0.01 eV/Å or for 110 steps, with a saddle kept from moving along its band. Any band still running 120 minutes into the search is stopped, and so is any relaxation at 180 minutes.", "Fixed settings of DFT's correction of a hop: it takes up to 10 quasi-Newton steps, which start from the potential's force constants and move no atom over 0.2 Å. They end once the next is predicted to change the energy by under 0.02 eV, or 0.06 after the last that is allowed, and that change is added. A saddle whose first forces reach 0.15 eV/Å (rms) is also tested by a step off it, if any step is left.", "The remaining notes are on the crystal's structure and ground state.", "The gap in r²SCAN is typically 20 to 30% too narrow, by our tests."], "values": {"barrier_eV": 0.71, "path_crosses_the_crystal": "in all three directions", "hops_calculated_in_DFT": [{"between": "two Mg sites", "length_Å": 4.07, "direction": "along ⟨201⟩", "saddle_above_the_lowest_form_eV": 0.71}], "neighbours_of_the_moving_ion": {"at_the_limiting_saddle": "4 As at 2.52 to 2.81 Å, 1 more As at 3.12 Å and 2 Ge at 3.17 to 3.28 Å", "nearest_other_atom_there": "As at 3.71 Å", "nearest_As_there_had_they_not_moved": "2.33 to 2.96 Å", "nearest_As_when_it_is_on_its_lattice_site": "4 at 2.62 Å"}, "size_correction_in_the_barrier_eV": 0.0, "by_the_learned_potential_alone": {"barrier_eV": 0.65, "energies_along_the_limiting_hop_without_size_correction_eV": [0.0, 0.34, 0.66, 0.59, 0.51, 0.45, 0.38, 0.16, 0.0], "limiting_hop_bows_by_Å": 0.7}}, "structure": {"cell": {"a": 5.962, "c": 11.097}, "sites": [["Mg", "4a", 0, 0, 0], ["Ge", "4b", 0, 0, 0.5], ["As", "8d", 0.2752, 0.25, 0.125]], "relaxed_in": "r²SCAN", "starting_structure": "a calculated one from the Materials Project"}, "ground_state": {"method": "r²SCAN", "program": "dft", "energy_above_hull_meV_per_atom": 8, "magnetic_order": "none"}, "notes_on_the_results": {"notes": ["For the vacancy, DFT's energy is that of a structure which the potential relaxed and DFT didn't, since DFT's forces on it were already small.", "On the potential's vacancy and saddle, r²SCAN found forces of 0.07 eV/Å (rms). Relaxing the saddle in r²SCAN moved atoms by up to 0.13 Å. That took 1 step for the saddle.", "In the supercell the potential has 0.66 eV for the saddle that limits its own easiest path, and on the same structures, with no atom moved, a second potential, PET-OMat, has 0.67 eV."]}, "run_times": {"this_property": ["The learned potential PET-MAD, relaxations and nudged elastic bands for a vacancy's hops, then single points of the smaller cell in PET-OMat (63 atoms, at least 1 path, minima and saddles relaxed again with 319 atoms): 3.8 min on 16 vCPUs (AMD EPYC).", "The learned potential PET-MAD, finite-difference Hessian to precondition DFT's steps, 2 runs (63 atoms): 34 to 36 s each on 4 vCPUs (Intel Xeon).", "r²SCAN single point, 3 runs (63 atoms, 1 k-point, charged cell): 35 to 47 s each on 4 vCPUs (AMD EPYC), summing to 2.1 min.", "Together these used 75 vCPU-minutes."]}}